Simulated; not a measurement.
{"formula": "BaRhBiSb", "space_group": "Cmcm", "property": "orbital make-up of the electronic states", "method": {"name": "r²SCAN+rVV10, with Löwdin's projections of the states", "program": "our DFT code", "known_error": "In our tests on 61 crystals, our DFT code and VASP agreed within 0.05 eV on a centre and 1 point on a share nine times in ten, but another choice of orbitals often changes a share by 10 to 60% of itself, and typically moves a centre by 0.1 eV, or by 0.3 for an early metal's d and 0.7 for a metal's p."}, "notes": ["Our DFT code projects the states on free atoms' orbitals, made orthogonal by Löwdin's method, and our own script averages over energy, so counts and shares are approximate.", "A shell's centre is the mean energy of the middle 80% of its filled states, over all its element's atoms, and its marks are the means around their 10% and 90% points. Its count includes its share of the bonds, so a formally empty shell has one too.", "Energies are from the Fermi level, and states are counted down to −12 eV, or −17 for Ba 5p, Bi 6s, Bi 6p, Sb 5s and Sb 5p. A shell may have gaps between its marks, so its centre is a mean and needn't be a level. Weight in a distant band can pull a mark far out, and the centre too.", "Densities of states are of both spins, and are converged to about 5%, except beside narrow peaks and in dips. Those at the Fermi level are averaged over about 0.1 eV, so beside a steep edge they take in its tail.", "The rest of the states lies in shells that aren't named, such as most elements' outer s, or in no orbital, as between the atoms. Most metals' empty p shells aren't projected on, so their neighbours' counts and shares take in part of that weight.", "The empty d shell of Ba is projected on for the shares, and not for the counts.", "The d shell of Ba is wide enough to take in part of the neighbours' states, so its weight at the Fermi level can be too high.", "These states are calculated without spin–orbit coupling, which would split Ba 5p, Bi 6p and Sb 5p."], "structure": {"cell": {"a": 4.91, "b": 18.751, "c": 4.921}, "sites": [["Ba", "4c", 0, 0.1049, 0.25], ["Rh", "4c", 0, 0.3176, 0.25], ["Bi", "4c", 0, 0.7492, 0.25], ["Sb", "4c", 0, 0.4539, 0.25]], "relaxed_in": "r²SCAN+rVV10", "starting_structure": "a calculated one from the Open Quantum Materials Database"}, "values": {"filled_shells": {"Ba 5p": {"electrons_per_atom": 6.0, "centre_eV": -13.7, "lower_mark_eV": -13.9, "upper_mark_eV": -13.1}, "Rh 4d": {"electrons_per_atom": 8.6, "centre_eV": -2.21, "lower_mark_eV": -3.8, "upper_mark_eV": -0.8}, "Bi 6s": {"electrons_per_atom": 1.8, "centre_eV": -11.14, "lower_mark_eV": -12.4, "upper_mark_eV": -6.7}, "Bi 6p": {"electrons_per_atom": 3.4, "centre_eV": -3.08, "lower_mark_eV": -5.6, "upper_mark_eV": -0.7}, "Sb 5s": {"electrons_per_atom": 1.7, "centre_eV": -9.39, "lower_mark_eV": -10.8, "upper_mark_eV": -5.1}, "Sb 5p": {"electrons_per_atom": 3.8, "centre_eV": -2.72, "lower_mark_eV": -5.6, "upper_mark_eV": -0.7}}, "states_at_the_fermi_level_per_eV_per_atom": 0.47, "mean_states_per_eV_per_atom_in_ranges_from_the_fermi_level": {"−1.5 to 0 eV": 0.75, "−0.3 to 0 eV": 0.5, "0 to 0.3 eV": 0.44, "0 to 1.5 eV": 0.41}, "shares_at_the_fermi_level_percent": {"Rh 4d": 35, "Sb 5p": 20, "Bi 6p": 20, "Ba 5d": 15, "Bi 6s": 3, "Sb 5s": 1, "the rest": 5}, "states_at_the_fermi_level_per_eV_per_atom_of_its_element": {"Ba 5d": 0.27, "Rh 4d": 0.66, "Bi 6s": 0.063, "Bi 6p": 0.37, "Sb 5s": 0.024, "Sb 5p": 0.38}}, "ground_state": {"method": "r²SCAN+rVV10", "program": "our DFT code", "energy_above_hull_meV_per_atom": 69, "magnetic_order": "none"}, "notes_on_the_results": {"notes": ["Within 1.5 eV of the Fermi level the density of states, per eV and atom and averaged over about 0.1 eV, is highest (1.06) at −1.30 eV. Within 1.5 eV of the Fermi level it is lowest (0.30) at +0.75 eV."]}, "run_times": {"this_property": ["Our DFT code, r²SCAN+rVV10 single point with density of states, 2 runs (8 atoms, 448 k-points, 14×14×14 k-mesh for the density of states): 71 to 72 s each on 16 vCPUs (Intel Xeon).", "Of these, the runs added for the analysis of the shells (methods run: r²SCAN+rVV10) used 19 vCPU-minutes.", "Of these, the runs added for the analysis of the Fermi level (methods run: r²SCAN+rVV10) used 19 vCPU-minutes.", "A calculation may also rest on runs that weren't added for it."]}}